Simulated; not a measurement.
{"formula": "KEuBr3", "space_group": "Cmcm", "property": "effective masses", "method": {"name": "r²SCAN+rVV10 without spin–orbit coupling or phonons, as the bare bands' conductivity masses, averaged over each edge's carriers at 300 K", "program": "The DFT code and BoltzTraP2 26.3.1", "known_error": "We have no test on magnets or on bands as narrow as its holes', whose masses depend strongly on the functional, and whose real carriers often hop as small polarons."}, "notes": ["A carrier's mass is the harmonic mean over directions.", "The distance to the next band is the least at one k-point, among the states within 0.1 eV of the edge.", "A density-of-states mass is that of one band with both spins which would hold as many carriers.", "Spin–orbit coupling on its heavy atoms can change the masses markedly.", "The moments are held in their order, which a real crystal may have lost at 300 K. Another order, even of nearly the same energy, can halve or double a heavy mass.", "Values are capped at 50 mₑ. A heavier mass is only rough, and the interpolation's noise can make it far too light.", "r²SCAN+rVV10 puts europium's filled 4f states too high, so the holes here may be theirs where a real crystal's aren't.", "Coordinates of k are in the reciprocal axes of the conventional cell.", "The remaining notes are on the crystal's structure and ground state.", "r²SCAN can make the volume of a compound of divalent Eu 5% too small.", "r²SCAN puts europium's filled 4f states too high, so the real gap may be much wider than r²SCAN's.", "r²SCAN+rVV10 can choose the wrong magnetic order, or give one to a crystal that really has none."], "caution": "Some of these results are doubtful; see the notes after them.", "values": {"electron_mass_mₑ": 0.71, "electron_masses_by_direction_mₑ": {"along a": 0.37, "along b": 1.0, "along c": 1.9}, "electron_density_of_states_mass_mₑ": 0.54, "effective_density_of_conduction_states_at_300_K_per_cm3": 9.9e+18, "conduction_bottom_at": "zone-boundary point k = (0, 1, 0)", "distance_to_the_next_conduction_band_of_its_spin_eV": 0.1, "distance_to_the_conduction_bottom_of_the_other_spin_eV": 0.53, "hole_mass_mₑ": 29, "hole_masses_by_direction_mₑ": {"along c": 19, "along a": 21, "along b": "over 50"}, "hole_density_of_states_mass_mₑ": 23, "effective_density_of_valence_states_at_300_K_per_cm3": 2.8e+21, "valence_top_at": "Γ", "distance_to_the_next_valence_band_of_its_spin_eV": 0.0, "distance_to_the_valence_top_of_the_other_spin_eV": "over 3"}, "structure": {"cell": {"a": 4.357, "b": 14.102, "c": 10.982}, "sites": [["K", "4c", 0, 0.2504, 0.25], ["Eu", "4a", 0, 0, 0], ["Br", "4c", 0, 0.9198, 0.25], ["Br", "8f", 0, 0.36, 0.562]], "relaxed_in": "r²SCAN+rVV10", "starting_structure": "a calculated one, made by putting other elements into a structure from the Materials Project or the Crystallography Open Database and relaxing it with the learned potential PET-OMat"}, "ground_state": {"method": "r²SCAN+rVV10", "program": "dft", "energy_above_hull_meV_per_atom": 25, "magnetic_order": "ferromagnetic", "kind_of_order_is_decided_in_this_method": false}, "notes_on_the_results": {"notes": ["The valence band comes within 0.02 eV of its top at the zone-boundary point k = (0, 1, 0) too.", "Holes, whose edge lies at Γ: 19.1 mₑ along c, 20.7 along a and 520 along b, with a harmonic mean of 29.3. Their band comes within 0.02 eV of that edge at the zone-boundary point k = (0, 1, 0), where the gap counts as direct. Their density-of-states mass, that of one band with both spins which would hold as many carriers as all their valleys do, is 23.4 mₑ. Two bands of one spin meet at the edge, to within 5 meV. The other spin's edge lies about 3.64 eV lower.", "The gap of these bands, 1.05 eV, is well under HSE06's, 3.22, so their edges may be other states than the real ones, or have other shapes.", "The remaining notes are on the crystal's structure and ground state.", "Learned potentials relaxed some other structures of this formula and put them higher, and DFT didn't calculate them, so one may still be lower.", "The magnetic order is undecided, since the lowest states are too close to rank with confidence.", "The gap depends on the order: in r²SCAN+rVV10 and on the same k-points, another state, with opposed spins and no net moment, has a gap that is 0.11 eV wider."]}, "run_times": {"this_property": ["r²SCAN+rVV10 single point with band energies, 5 runs (10 atoms, 160 k-points, spin-polarised): from 15 s (bands at 42 k-points) to 43 s (bands at 320 k-points) on 16 vCPUs (AMD EPYC), summing to 2.2 min.", "BoltzTraP2, band interpolation and Boltzmann transport (10 atoms, 16 bands, 395 irreducible k-points): 6 s on 4 vCPUs (Intel Xeon).", "Together these used 35 vCPU-minutes."]}}